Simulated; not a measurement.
{"title": "Diffusion of Ni through HfC, by Hf vacancies", "series": ["Guests in HfC, on the Hf site", "Ni in conducting carbides, on a metal's site"], "method": "Plane-wave PAW DFT in our DFT code, in a neutral periodic cell of the ideal crystal, of fixed size, at 0 K, with no zero-point energy or spin–orbit coupling. The learned potentials PET-MAD-S 1.6 and PET-OMat-S 1.0 proposed starting structures, and give none of the values. r²SCAN relaxed them with quicker settings: a 2×2×2 k-mesh, a smearing of 0.2 eV, coarser grids, larger cores for a host's late metals, and plane waves that fade out around 390 eV. r²SCAN's energies are single points at those structures, on a 5×5×5 mesh (interpolated from a coarser one) with that cutoff at 510 eV and a search for lower electronic and magnetic states, and are extrapolated from a smearing of 0.1 eV to none. PBEsol, RPBE and optB86b-vdW gave single points on the coarse mesh, with spin only where r²SCAN has moments and with those structures stretched to each one's own lattice, and take r²SCAN's correction for the mesh. HSE06 did likewise at r²SCAN's lattice, for r²SCAN's lowest form and highest saddle alone, though a hybrid on so coarse a mesh is unreliable in a conductor.", "search": "As the barrier was high, each potential led a search of its own. In the one that is kept, the potential found 65 forms and tried 203 paths between them. Over both, r²SCAN made 60 relaxations, screened the saddles that could matter by single points, and made 28 climbing-image elastic bands, from bent starts. No saddle's vibrations were calculated. The search allows one vacancy, within 6.0 Å of the guest, and at most one host atom on a wrong site, so it leaves out clusters of vacancies. This is diffusion through the perfect lattice, while in a real film grain boundaries are often much faster.", "definitions": "The migration barrier is the highest saddle of the lowest path found on which the guest can travel without end, over the defect's lowest form. The pair has to travel as a whole, so the vacancy must also get round the guest, or leave it and come back. A binding energy is positive where the two attract. The activation energies are the highest saddle over the lone guest on its site, with and without the cost of making the vacancy, and hold at low temperature while few guests are paired. But where a vacancy costs less than the binding energy, most guests on these sites are paired in equilibrium, so the one with equilibrium vacancies counts from the pair, and equals the migration barrier. Clusters aren't allowed for. A guest that prefers another sort of site has to pay that difference too. A removed host atom goes to a reservoir at either of two limits. Each is where the host meets that pure element (hexagonal close-packed Hf; diamond) or, if that comes first, where the other element's vacancies cost nothing. Each method has its own limits, which are named as in r²SCAN. These are outer bounds, which ignore antisites, the host's other compounds and any that the guest would form. A relaxation volume is by how much the defect would swell a free crystal, and directions are on the conventional cell's three axes.", "known_errors": "Against measurements, the main method's activation energies with equilibrium vacancies, taken at a pure element's chemical potential or midway between the two and not at these records' narrower limits, were 51% off on average (2.25 eV, and at worst 101% too high, for Mo in MoSi₂) for 10 cases in TiC, ZrC, NbC, NiAl, MoSi₂, TiSi₂, CoSi₂ and TiN, and 9 were too high. That misses our mark for the values. The other functionals erred alike. The cell's size and the search's limits explain a part. The rest, which wasn't tested, is probably that real samples are off stoichiometry, and diffuse by clusters of defects or along boundaries. So diffusion in a real film may be many decades faster. The barrier wasn't checked apart from the other terms. In tests, a final mesh 1.6 times as dense moved 9 barriers by 0.01 eV on average (0.4% of their size, and 0.03 eV at most), and 21 vacancies' formation energies by 0.03 eV on average (1.4% of their size, and 0.13 eV at most). Cells of twice the size moved 14 barriers by 0.09 eV on average (3.0% of their size, and 0.39 eV at most), and 12 vacancies' formation energies by 0.07 eV on average (2.3% of their size, and 0.29 eV at most). VASP in our DFT code's place moved 7 barriers by 0.01 eV on average (0.3% of their size, and 0.02 eV at most), and 4 vacancies' formation energies by 0.01 eV on average (0.3% of their size, and 0.02 eV at most). The search can miss a lower path or form. Of 53 routes that a test searched again, twice as hard and with other potentials, 4 ended with a saddle or a resting form over 0.1 eV lower, and 2 with one that much higher, by up to 23% of the barrier. Binding energies are less sure in proportion. The denser mesh moved 7 of them by 0.03 eV on average (9% of their size, and 0.06 eV at most), and the larger cells moved 10 by 0.04 eV (10%, and 0.14 eV at most).", "doubts": ["Some of these results are doubtful; see the notes after them."], "host": {"name": "HfC", "structure": "rock salt", "space_group": "Fm-3m (225)", "r²SCAN lattice constants, Å": [4.641, 4.641, 4.641], "r²SCAN bulk modulus, GPa": 245, "supercell": "128 sites, at least 13.13 Å from their images", "formation energy, eV per atom": {"r²SCAN": -1.14, "PBEsol": -1.0, "RPBE": -0.97, "optB86b-vdW": -1.05}, "r²SCAN mean Bader charges, e": {"Hf": 2.07, "C": -2.07}, "r²SCAN chemical potentials, in eV from the pure elements'": {"Hf-rich (where C vacancies cost nothing)": {"Hf": -0.84, "C": -1.44}, "C-rich": {"C": 0.0}}}, "values": {"migration barrier, eV": {"r²SCAN": 4.51, "PBEsol": 5.24, "RPBE": 4.61, "optB86b-vdW": 4.71, "HSE06": 5.64}, "vacancy's formation energy, eV": {"against pure Hf": {"r²SCAN": 9.13, "PBEsol": 9.0, "RPBE": 8.19, "optB86b-vdW": 9.04}, "Hf-rich (where C vacancies cost nothing)": {"r²SCAN": 8.29, "RPBE": 7.36, "optB86b-vdW": 8.36}, "C-rich": {"r²SCAN": 6.85, "RPBE": 6.24, "optB86b-vdW": 6.94}}, "activation energy with equilibrium vacancies, eV": {"Hf-rich (where C vacancies cost nothing)": {"r²SCAN": 10.74, "PBEsol": 10.53, "RPBE": 9.64, "optB86b-vdW": 10.75}, "C-rich": {"r²SCAN": 9.29, "PBEsol": 9.31, "RPBE": 8.52, "optB86b-vdW": 9.33}}, "the lone vacancy": "It rebuilds itself, which gains 0.72 eV in r²SCAN with the quicker settings. Empty or shared sites: Hf, C. An atom of C lies off the sites, 1.35 Å from an atom of C.", "binding energy of the lowest pair, eV": {"r²SCAN": 2.07}, "activation energy at a fixed concentration of vacancies, eV": {"r²SCAN": 2.44, "optB86b-vdW": 2.39}, "the path's highest hop that moves the guest": {"in which": "the guest moves 3.98 Å", "its top over the lowest pair, eV": {"r²SCAN": 3.09, "PBEsol": 3.84, "RPBE": 3.2, "optB86b-vdW": 3.25}}, "directions": "That barrier is for travel in all three dimensions."}, "rates": {"about": "Each is log₁₀ of a rate in s⁻¹, as ν exp(−E/kT) with that functional's energy. ν is 2.9 THz, the frequency in a sine-shaped well of the limiting hop's r²SCAN height, length and mass. That leaves out the entropy and the number of equivalent hops, which can add two or more decades, and an error of 0.1 eV is 0.75 decades at 400 °C.", "one pair's passages over the highest saddle": {"100 °C": {"r²SCAN": -48.5, "PBEsol": -58.3, "RPBE": -49.8, "optB86b-vdW": -51.1}, "400 °C": {"r²SCAN": -21.3, "PBEsol": -26.8, "RPBE": -22.0, "optB86b-vdW": -22.8}, "800 °C": {"r²SCAN": -8.7, "PBEsol": -12.2, "RPBE": -9.2, "optB86b-vdW": -9.6}}}, "the lowest form, in r²SCAN": {"form": "The guest is on a site of Hf, 0.42 Å from its centre. Empty or shared sites: C (2.6 Å from the guest), C (2.6 Å from the guest), Hf (3.7 Å from the guest). An atom of C (4.3 Å from the guest) lies off the sites, 1.47 Å from an atom of C. An atom of C (4.3 Å from the guest) lies off the sites, 1.47 Å from an atom of C.", "guest's nearest atoms' distances, Å": {"C": [2.07, 2.07, 2.27, 2.27]}, "guest's Bader charge, e": 0.33, "guest's Bader volume, Å³": 14.4, "guest's moment, μB": 0.0, "relaxation volume, Å³": -7.8}, "the highest saddle, in r²SCAN": {"on a hop in which": "an atom of Hf moves 3.32 Å", "guest's nearest atoms' distances, Å": {"C": [1.86, 1.96, 2.1, 2.18, 2.22]}, "guest's Bader charge, e": 0.34, "guest's Bader volume, Å³": 11.1, "guest's moment, μB": 0.0, "relaxation volume, Å³": 1.4, "atoms around the guest (x y z from it, Å)": "C 1.61 -0.92 0.10; C -1.93 -0.26 0.22; C 0.48 2.03 0.23; C 0.74 -2.02 0.35; C 0.48 -0.27 -2.15; Hf -1.82 2.02 0.22; Hf -1.83 -0.28 -2.13; C 2.88 -0.44 0.26; Hf 0.50 2.01 -2.10; Hf -1.80 -2.54 0.27; Hf 1.57 -1.29 2.43; Hf -1.90 -0.29 2.53; Hf 0.51 2.10 2.53; Hf 0.53 -2.57 -2.12; Hf 2.78 2.01 0.26; C -1.82 2.03 -2.12"}, "path": {"about": "Energies here are r²SCAN's with the quicker settings, over form A, which is the lowest with the final ones. These hops can be repeated without end, and each round advances the guest by 1.64 Å along [1 1 0] on average.", "forms": {"A": {"energy, eV": 0.0, "form": "The guest is on a site of Hf, 0.42 Å from its centre. Empty or shared sites: C (2.6 Å from the guest), C (2.6 Å from the guest), Hf (3.7 Å from the guest). An atom of C (4.3 Å from the guest) lies off the sites, 1.47 Å from an atom of C. An atom of C (4.3 Å from the guest) lies off the sites, 1.47 Å from an atom of C."}, "B": {"energy, eV": 0.24, "form": "The guest is on a site of Hf, 0.42 Å from its centre. Empty or shared sites: C (2.6 Å from the guest), C (2.6 Å from the guest), Hf (3.7 Å from the guest). An atom of C (4.3 Å from the guest) lies off the sites, 1.4 Å from an atom of C. An atom of C (4.3 Å from the guest) lies off the sites, 1.48 Å from an atom of C."}, "C": {"energy, eV": 0.62, "form": "The guest is on a site of Hf, 0.44 Å from its centre. Empty or shared sites: C (2.6 Å from the guest), C (2.6 Å from the guest), Hf (3.7 Å from the guest). An atom of C (3.9 Å from the guest) lies off the sites, 1.35 Å from an atom of C. An atom of C (4.3 Å from the guest) lies off the sites, 1.35 Å from an atom of C."}, "D": {"energy, eV": 0.41, "form": "The guest is on a site of Hf, 0.25 Å from its centre. Empty or shared sites: C (2.5 Å from the guest), Hf (3.5 Å from the guest). An atom of C (3.0 Å from the guest) lies off the sites, 1.34 Å from an atom of C."}, "E": {"energy, eV": 0.95, "form": "The guest is on a site of Hf, 0.45 Å from its centre. Empty or shared sites: C (2.5 Å from the guest), Hf (3.7 Å from the guest). An atom of C (1.8 Å from the guest) lies off the sites, 1.26 Å from an atom of C."}, "F": {"energy, eV": 1.14, "form": "The guest is on a site of Hf, 0.66 Å from its centre. Empty or shared sites: C (2.7 Å from the guest), Hf (3.7 Å from the guest). An atom of C (1.9 Å from the guest) lies off the sites, 1.36 Å from an atom of C."}, "G": {"energy, eV": 1.03, "form": "The guest is on a site of Hf, 0.63 Å from its centre. Empty or shared sites: C (2.6 Å from the guest), Hf (3.8 Å from the guest). An atom of C (1.9 Å from the guest) lies off the sites, 1.34 Å from an atom of C."}}, "hops": [{"from": "A", "to": "B", "in which": "an atom of C moves 0.87 Å", "top, eV": null, "note": "Its top wasn't converged in DFT, but was judged to lie below the highest."}, {"from": "B", "to": "C", "in which": "an atom of C moves 0.86 Å", "top, eV": null, "note": "Its top wasn't converged in DFT, but was judged to lie below the highest."}, {"from": "C", "to": "D", "in which": "an atom of C moves 1.88 Å", "top, eV": null, "note": "Its top wasn't converged in DFT, but was judged to lie below the highest."}, {"from": "D", "to": "E", "in which": "an atom of C moves 1.78 Å", "top, eV": null, "note": "Its top wasn't converged in DFT, but was judged to lie below the highest."}, {"from": "E", "to": "F", "in which": "an atom of C moves 1.23 Å", "top, eV": null, "note": "Its top wasn't converged in DFT, but was judged to lie below the highest."}, {"from": "F", "to": "G", "in which": "an atom of C moves 0.61 Å, an atom of C moves 0.6 Å and an atom of C moves 0.59 Å", "top, eV": null, "note": "Its top wasn't converged in DFT, but was judged to lie below the highest."}, {"from": "G", "to": "F", "in which": "an atom of Hf moves 3.32 Å", "top, eV": 4.57}, {"from": "F", "to": "D", "in which": "the guest moves 3.98 Å", "top, eV": 3.13}, {"from": "D", "to": "C", "in which": "an atom of C moves 1.88 Å", "top, eV": null, "note": "Its top wasn't converged in DFT, but was judged to lie below the highest."}, {"from": "C", "to": "B", "in which": "an atom of C moves 0.86 Å", "top, eV": null, "note": "Its top wasn't converged in DFT, but was judged to lie below the highest."}, {"from": "B", "to": "A", "in which": "an atom of C moves 0.87 Å", "top, eV": null, "note": "Its top wasn't converged in DFT, but was judged to lie below the highest."}]}, "notes_on_the_results": {"doubts": ["The search stopped with hops still untried that might give a lower path."]}, "run_times": ["r²SCAN relaxation of the perfect supercell, in our DFT code (128 atoms): 133 s on 16 vCPUs (AMD EPYC).", "r²SCAN single points at the full cutoff, on the fine mesh with a search for lower electronic states, and on the coarse mesh, in our DFT code, 3 runs (127 to 128 atoms): 761 to 1,776 s each on 32 vCPUs (AMD EPYC, Intel Xeon).", "single points in PBEsol, RPBE, optB86b-vdW, in our DFT code, 3 runs (127 to 128 atoms): 260 to 345 s each on 8 vCPUs (AMD EPYC).", "relaxations of a reference crystal or molecule in each functional, in our DFT code, 8 runs (1 to 8 atoms): 5 to 22 s each on 8 vCPUs (AMD EPYC).", "a search for forms and paths with the learned potential PET-OMat-S 1.0, which only proposes structures (127 atoms): 2,372 s on 8 vCPUs (AMD EPYC).", "a stretch of the search for the lowest path, which is many r²SCAN relaxations and elastic bands, in our DFT code, 8 runs (127 atoms): 9 to 9,602 s each on 16 vCPUs (AMD EPYC, Intel Xeon).", "a search for forms and paths with the learned potential PET-MAD-S 1.6, which only proposes structures (127 atoms): 7,970 s on 8 vCPUs (Intel Xeon).", "a stretch of the search for the lowest path, which is many r²SCAN relaxations and elastic bands, in our DFT code, 2 runs (127 atoms): 77 to 2,733 s each on one H100.", "r²SCAN single points at the full cutoff, on the fine mesh with a search for lower electronic states, and on the coarse mesh, in our DFT code, 3 runs (127 atoms): 50 to 54 s each on one H100.", "single points in PBEsol, RPBE, optB86b-vdW, in our DFT code (127 atoms): 58 s on one H100.", "single points in HSE06, in our DFT code (127 atoms): 101 s on one H100.", "a search for single sites' forms with the learned potential PET-OMat-S 1.0, which only proposes structures, 2 runs (127 to 128 atoms): 84 to 692 s each on 4 vCPUs (AMD EPYC).", "r²SCAN relaxations of one site, in our DFT code, 2 runs (127 to 128 atoms): 749 to 1,408 s each on 8 vCPUs (AMD EPYC, Intel Xeon)."]}